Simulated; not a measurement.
{"series": "Guests in place of Ir at 0.0 and 4.6 Å in Ir(211)", "what_changes": "the guest", "about": "These values are gathered from the members' own records, and the series may have further members that aren't given here. A pair of members is compared in the methods that have both. The methods disagree on it if two put it in opposite orders, each by more than any stated margin, and it's otherwise too close to tell if one is within that margin. Signs are counted likewise. A percentage is null where the mean size is within the margin. Agreement between methods doesn't show that they're right.", "quantities": [{"quantity": "the formation energy at the inner site, in eV", "methods_and_checks": ["Plane-wave PAW DFT in VASP 6.6.1, with its usual datasets at 450 eV. rev-vdW-DF2 made the structures, from the proposals of the learned potential PET-MAD. RPBE, BEEF-vdW and r²SCAN+rVV10 are single points on those, with all lengths scaled to each one's own lattice. The face is an ideal one, in a small cell with no other defect, and energies are electronic unless they say otherwise. The outer site is that element's outermost, and the inner one the deepest that was calculated on the same sublattice, each with its depth under the face's outermost atoms. B, C, N, O, P, S, the halogens, Ga, As, In and Sb are counted from their hydrides less H2, H from H2, Mn from its free atom, and the rest from their solids. Our check against measurements, mostly quoted ones, had only lone atoms in pure metals, with no halogen and only two on a lattice site. It added the interstitials' zero-point energies. For the deepest H's energy against the enthalpy of solution in the bulk, in 14 cases (H), rev-vdW-DF2 was off by a mean 0.11 eV (24% of their mean size), and by 21% in the changes between them, which met our mark. The first figure is 42% in RPBE, 52% in BEEF-vdW and 23% in r²SCAN+rVV10. For the face's state against the deepest, beside the enthalpy of segregation, in 15 cases (C, S, Si and H), rev-vdW-DF2 was off by a mean 0.29 eV (23% of their mean size), and by 56% in the changes between them, which missed our mark. The first figure is 25% in RPBE, 25% in BEEF-vdW and 30% in r²SCAN+rVV10. Those on a lattice site were off by 0.70 eV (50%) and 0.75 eV (79%), against measurements that we had marked beforehand as weak."], "members": [{"member": "H", "note": "At 0.0 Å the guest lies 1.7 Å off the site, at the side of the vacancy, whose own cost these energies include. At 4.6 Å the guest lies 1.2 Å off the site, at the side of the vacancy, whose own cost these energies include. The state at 0.7 Å isn't the lowest that was found. A structure with the guest over 2.4 Å from the site lies 0.19 eV lower, in rev-vdW-DF2 on the structures' mesh, and such structures weren't sought for themselves. The state at 2.2 Å isn't the lowest that was found. A structure with the guest over 2.4 Å from the site lies 0.74 eV lower, in rev-vdW-DF2 on the structures' mesh, and such structures weren't sought for themselves.", "rev-vdW-DF2": 2.05, "RPBE": 1.91, "BEEF-vdW": 2.12, "r²SCAN+rVV10": 1.94}, {"member": "B", "note": "At 0.0 Å the guest lies 1.8 Å off the site, beside or over the vacancy, rather than in it. At 4.6 Å the guest lies 1.2 Å off the site, beside or over the vacancy, rather than in it. The state at 2.2 Å isn't the lowest that was found. A structure with the guest over 2.4 Å from the site lies 1.04 eV lower, in rev-vdW-DF2 on the structures' mesh, and such structures weren't sought for themselves."}, {"member": "C", "note": "At 0.0 Å the guest lies 1.9 Å off the site, beside or over the vacancy, rather than in it. At 4.6 Å the guest lies 2.2 Å off the site, beside or over the vacancy, rather than in it. The state at 0.7 Å isn't the lowest that was found. A structure with one of the film's atoms moved by over 1.5 Å lies 1.50 eV lower, in rev-vdW-DF2 on the structures' mesh, and such structures weren't sought for themselves.", "rev-vdW-DF2": 4.3, "RPBE": 4.32, "BEEF-vdW": 4.25, "r²SCAN+rVV10": 4.46}, {"member": "N", "note": "At 0.0 Å the guest lies 2.2 Å off the site, beside or over the vacancy, rather than in it. At 4.6 Å the guest lies 1.0 Å off the site, beside or over the vacancy, rather than in it. The state at 0.7 Å isn't the lowest that was found. A structure with the guest over 2.4 Å from the site lies 1.11 eV lower, in rev-vdW-DF2 on the structures' mesh, and such structures weren't sought for themselves. The state at 2.2 Å isn't the lowest that was found. A structure with the guest over 2.4 Å from the site lies 2.43 eV lower, in rev-vdW-DF2 on the structures' mesh, and such structures weren't sought for themselves.", "rev-vdW-DF2": 4.52, "RPBE": 4.75, "BEEF-vdW": 4.55, "r²SCAN+rVV10": 4.73}, {"member": "O", "note": "At 0.0 Å the guest lies 2.2 Å off the site, beside or over the vacancy, rather than in it. At 4.6 Å the guest lies 1.0 Å off the site, beside or over the vacancy, rather than in it. The state at 0.7 Å isn't the lowest that was found. A structure with the guest over 2.4 Å from the site lies 1.15 eV lower, in rev-vdW-DF2 on the structures' mesh, and such structures weren't sought for themselves. The state at 2.2 Å isn't the lowest that was found. A structure with the guest over 2.4 Å from the site lies 2.44 eV lower, in rev-vdW-DF2 on the structures' mesh, and such structures weren't sought for themselves.", "rev-vdW-DF2": 4.15, "RPBE": 4.4, "BEEF-vdW": 4.2, "r²SCAN+rVV10": 4.19}, {"member": "F", "note": "At 0.0 Å the guest lies 2.2 Å off the site, beside or over the vacancy, rather than in it. The state at 0.0 Å isn't the lowest that was found. A structure with the guest over 2.4 Å from the site lies 0.40 eV lower, in rev-vdW-DF2 on the structures' mesh, and such structures weren't sought for themselves. The state at 0.7 Å isn't the lowest that was found. A structure with the guest over 2.4 Å from the site lies 0.97 eV lower, in rev-vdW-DF2 on the structures' mesh, and such structures weren't sought for themselves.", "rev-vdW-DF2": 4.39, "RPBE": 4.66, "BEEF-vdW": 4.34, "r²SCAN+rVV10": 4.35}, {"member": "Mg", "BEEF-vdW": -0.5}, {"member": "Al", "rev-vdW-DF2": -1.27, "RPBE": -1.31, "BEEF-vdW": -1.31, "r²SCAN+rVV10": -1.44}, {"member": "Si"}, {"member": "P", "note": "The state at 2.2 Å isn't the lowest that was found. A structure with the guest over 2.4 Å from the site lies 2.04 eV lower, in rev-vdW-DF2 on the structures' mesh, and such structures weren't sought for themselves.", "rev-vdW-DF2": 1.07, "RPBE": 1.51, "BEEF-vdW": 1.17, "r²SCAN+rVV10": 1.3}, {"member": "S", "note": "At 0.0 Å the guest lies 2.4 Å off the site, beside or over the vacancy, rather than in it. The state at 0.7 Å isn't the lowest that was found. A structure with the guest over 2.4 Å from the site lies 0.97 eV lower, in rev-vdW-DF2 on the structures' mesh, and such structures weren't sought for themselves. The state at 2.2 Å isn't the lowest that was found. A structure with the guest over 2.4 Å from the site lies 3.09 eV lower, in rev-vdW-DF2 on the structures' mesh, and such structures weren't sought for themselves.", "rev-vdW-DF2": 2.4, "RPBE": 2.93, "BEEF-vdW": 2.57, "r²SCAN+rVV10": 2.71}, {"member": "Cl", "note": "At 0.0 Å the guest lies 2.3 Å off the site, beside or over the vacancy, rather than in it. The state at 2.2 Å isn't the lowest that was found. A structure with the guest over 2.4 Å from the site lies 4.69 eV lower, in rev-vdW-DF2 on the structures' mesh, and such structures weren't sought for themselves.", "rev-vdW-DF2": 4.8, "RPBE": 5.41, "BEEF-vdW": 5.04, "r²SCAN+rVV10": 5.16}, {"member": "Sc", "note": "The state at 0.0 Å may be a magnet, as its test with spin gave no usable energy.", "rev-vdW-DF2": -1.98, "RPBE": -1.78, "BEEF-vdW": -1.93, "r²SCAN+rVV10": -2.09}, {"member": "Ti", "rev-vdW-DF2": -2.51, "RPBE": -2.42, "BEEF-vdW": -2.43, "r²SCAN+rVV10": -2.71}, {"member": "Mn", "note": "The state at 2.2 Å has a moment in r²SCAN+rVV10 that differs from rev-vdW-DF2's by over 0.8 μB, so that method's structure may differ too.", "rev-vdW-DF2": -4.44, "RPBE": -3.86, "BEEF-vdW": -3.91, "r²SCAN+rVV10": -4.28}, {"member": "Co"}, {"member": "Cu"}, {"member": "Zn", "RPBE": 0.1, "BEEF-vdW": 0.08, "r²SCAN+rVV10": -0.04}, {"member": "Ga", "rev-vdW-DF2": -1.63, "RPBE": -1.33, "BEEF-vdW": -1.55, "r²SCAN+rVV10": -1.88}, {"member": "Ge"}, {"member": "As", "note": "The state at 0.7 Å isn't the lowest that was found. A structure with the guest over 2.4 Å from the site lies 0.82 eV lower, in rev-vdW-DF2 on the structures' mesh, and such structures weren't sought for themselves."}, {"member": "Br", "note": "At 0.0 Å the guest lies 2.3 Å off the site, beside or over the vacancy, rather than in it.", "rev-vdW-DF2": 4.73, "RPBE": 5.38, "BEEF-vdW": 4.97, "r²SCAN+rVV10": 5.27}, {"member": "Nb", "rev-vdW-DF2": -1.85, "RPBE": -1.8, "BEEF-vdW": -1.81, "r²SCAN+rVV10": -1.98}, {"member": "Mo", "rev-vdW-DF2": -1.12, "RPBE": -1.07, "BEEF-vdW": -1.06, "r²SCAN+rVV10": -1.14}, {"member": "Ru"}, {"member": "Rh", "rev-vdW-DF2": -0.07, "RPBE": -0.07, "BEEF-vdW": -0.06, "r²SCAN+rVV10": -0.08}, {"member": "Pd"}, {"member": "Ag", "rev-vdW-DF2": 1.55, "RPBE": 1.64, "BEEF-vdW": 1.64, "r²SCAN+rVV10": 1.59}, {"member": "In", "rev-vdW-DF2": -1.27, "RPBE": -0.81, "r²SCAN+rVV10": -1.45}, {"member": "Sn"}, {"member": "Sb", "note": "The state at 0.7 Å isn't the lowest that was found. A structure with the guest over 2.4 Å from the site lies 0.18 eV lower, in rev-vdW-DF2 on the structures' mesh, and such structures weren't sought for themselves.", "rev-vdW-DF2": -0.03, "BEEF-vdW": -0.07, "r²SCAN+rVV10": -0.06}, {"member": "I", "note": "At 0.0 Å the guest lies 1.7 Å off the site, beside or over the vacancy, rather than in it. The state at 0.0 Å isn't the lowest that was found. A structure with the guest over 2.4 Å from the site lies 0.10 eV lower, in rev-vdW-DF2 on the structures' mesh, and such structures weren't sought for themselves. The state at 2.2 Å isn't the lowest that was found. A structure with one of the film's atoms moved by over 1.5 Å lies 2.72 eV lower, in rev-vdW-DF2 on the structures' mesh, and such structures weren't sought for themselves.", "rev-vdW-DF2": 4.42, "RPBE": 5.07, "BEEF-vdW": 4.54, "r²SCAN+rVV10": 4.93}, {"member": "Hf", "rev-vdW-DF2": -2.26, "RPBE": -2.14, "BEEF-vdW": -2.23, "r²SCAN+rVV10": -2.45}, {"member": "Ta", "rev-vdW-DF2": -2.0, "RPBE": -1.96, "BEEF-vdW": -1.98, "r²SCAN+rVV10": -2.13}, {"member": "W", "rev-vdW-DF2": -1.08, "RPBE": -1.05, "BEEF-vdW": -1.04, "r²SCAN+rVV10": -1.08}, {"member": "Pt"}]}, {"quantity": "the energy at the outer site over that at the inner, in eV", "methods_and_checks": ["Plane-wave PAW DFT in VASP 6.6.1, with its usual datasets at 450 eV. rev-vdW-DF2 made the structures, from the proposals of the learned potential PET-MAD. RPBE, BEEF-vdW and r²SCAN+rVV10 are single points on those, with all lengths scaled to each one's own lattice. The face is an ideal one, in a small cell with no other defect, and energies are electronic unless they say otherwise. The outer site is that element's outermost, and the inner one the deepest that was calculated on the same sublattice, each with its depth under the face's outermost atoms. B, C, N, O, P, S, the halogens, Ga, As, In and Sb are counted from their hydrides less H2, H from H2, Mn from its free atom, and the rest from their solids. Our check against measurements, mostly quoted ones, had only lone atoms in pure metals, with no halogen and only two on a lattice site. It added the interstitials' zero-point energies. For the deepest H's energy against the enthalpy of solution in the bulk, in 14 cases (H), rev-vdW-DF2 was off by a mean 0.11 eV (24% of their mean size), and by 21% in the changes between them, which met our mark. The first figure is 42% in RPBE, 52% in BEEF-vdW and 23% in r²SCAN+rVV10. For the face's state against the deepest, beside the enthalpy of segregation, in 15 cases (C, S, Si and H), rev-vdW-DF2 was off by a mean 0.29 eV (23% of their mean size), and by 56% in the changes between them, which missed our mark. The first figure is 25% in RPBE, 25% in BEEF-vdW and 30% in r²SCAN+rVV10. Those on a lattice site were off by 0.70 eV (50%) and 0.75 eV (79%), against measurements that we had marked beforehand as weak."], "members": [{"member": "H", "note": "At 0.0 Å the guest lies 1.7 Å off the site, at the side of the vacancy, whose own cost these energies include. At 4.6 Å the guest lies 1.2 Å off the site, at the side of the vacancy, whose own cost these energies include. The state at 0.7 Å isn't the lowest that was found. A structure with the guest over 2.4 Å from the site lies 0.19 eV lower, in rev-vdW-DF2 on the structures' mesh, and such structures weren't sought for themselves. The state at 2.2 Å isn't the lowest that was found. A structure with the guest over 2.4 Å from the site lies 0.74 eV lower, in rev-vdW-DF2 on the structures' mesh, and such structures weren't sought for themselves.", "rev-vdW-DF2": -2.29, "RPBE": -2.09, "BEEF-vdW": -2.24, "r²SCAN+rVV10": -2.32}, {"member": "B", "note": "At 0.0 Å the guest lies 1.8 Å off the site, beside or over the vacancy, rather than in it. At 4.6 Å the guest lies 1.2 Å off the site, beside or over the vacancy, rather than in it. The state at 2.2 Å isn't the lowest that was found. A structure with the guest over 2.4 Å from the site lies 1.04 eV lower, in rev-vdW-DF2 on the structures' mesh, and such structures weren't sought for themselves.", "rev-vdW-DF2": -2.09, "RPBE": -1.89, "BEEF-vdW": -1.97, "r²SCAN+rVV10": -2.16}, {"member": "C", "note": "At 0.0 Å the guest lies 1.9 Å off the site, beside or over the vacancy, rather than in it. At 4.6 Å the guest lies 2.2 Å off the site, beside or over the vacancy, rather than in it. The state at 0.7 Å isn't the lowest that was found. A structure with one of the film's atoms moved by over 1.5 Å lies 1.50 eV lower, in rev-vdW-DF2 on the structures' mesh, and such structures weren't sought for themselves.", "rev-vdW-DF2": -2.57, "RPBE": -2.31, "BEEF-vdW": -2.45, "r²SCAN+rVV10": -2.61}, {"member": "N", "note": "At 0.0 Å the guest lies 2.2 Å off the site, beside or over the vacancy, rather than in it. At 4.6 Å the guest lies 1.0 Å off the site, beside or over the vacancy, rather than in it. The state at 0.7 Å isn't the lowest that was found. A structure with the guest over 2.4 Å from the site lies 1.11 eV lower, in rev-vdW-DF2 on the structures' mesh, and such structures weren't sought for themselves. The state at 2.2 Å isn't the lowest that was found. A structure with the guest over 2.4 Å from the site lies 2.43 eV lower, in rev-vdW-DF2 on the structures' mesh, and such structures weren't sought for themselves.", "rev-vdW-DF2": -3.53, "RPBE": -3.56, "BEEF-vdW": -3.51, "r²SCAN+rVV10": -3.66}, {"member": "O", "note": "At 0.0 Å the guest lies 2.2 Å off the site, beside or over the vacancy, rather than in it. At 4.6 Å the guest lies 1.0 Å off the site, beside or over the vacancy, rather than in it. The state at 0.7 Å isn't the lowest that was found. A structure with the guest over 2.4 Å from the site lies 1.15 eV lower, in rev-vdW-DF2 on the structures' mesh, and such structures weren't sought for themselves. The state at 2.2 Å isn't the lowest that was found. A structure with the guest over 2.4 Å from the site lies 2.44 eV lower, in rev-vdW-DF2 on the structures' mesh, and such structures weren't sought for themselves.", "rev-vdW-DF2": -3.62, "RPBE": -3.64, "BEEF-vdW": -3.59, "r²SCAN+rVV10": -3.63}, {"member": "F", "note": "At 0.0 Å the guest lies 2.2 Å off the site, beside or over the vacancy, rather than in it. The state at 0.0 Å isn't the lowest that was found. A structure with the guest over 2.4 Å from the site lies 0.40 eV lower, in rev-vdW-DF2 on the structures' mesh, and such structures weren't sought for themselves. The state at 0.7 Å isn't the lowest that was found. A structure with the guest over 2.4 Å from the site lies 0.97 eV lower, in rev-vdW-DF2 on the structures' mesh, and such structures weren't sought for themselves.", "rev-vdW-DF2": -4.11, "RPBE": -4.17, "BEEF-vdW": -4.08, "r²SCAN+rVV10": -4.22}, {"member": "Mg", "rev-vdW-DF2": -1.53, "RPBE": -1.23, "BEEF-vdW": -1.32, "r²SCAN+rVV10": -1.44}, {"member": "Al", "rev-vdW-DF2": -1.0, "r²SCAN+rVV10": -0.92}, {"member": "Si", "rev-vdW-DF2": -1.74, "RPBE": -1.53, "BEEF-vdW": -1.54, "r²SCAN+rVV10": -1.76}, {"member": "P", "note": "The state at 2.2 Å isn't the lowest that was found. A structure with the guest over 2.4 Å from the site lies 2.04 eV lower, in rev-vdW-DF2 on the structures' mesh, and such structures weren't sought for themselves.", "rev-vdW-DF2": -3.07, "RPBE": -2.95, "BEEF-vdW": -2.95, "r²SCAN+rVV10": -3.29}, {"member": "S", "note": "At 0.0 Å the guest lies 2.4 Å off the site, beside or over the vacancy, rather than in it. The state at 0.7 Å isn't the lowest that was found. A structure with the guest over 2.4 Å from the site lies 0.97 eV lower, in rev-vdW-DF2 on the structures' mesh, and such structures weren't sought for themselves. The state at 2.2 Å isn't the lowest that was found. A structure with the guest over 2.4 Å from the site lies 3.09 eV lower, in rev-vdW-DF2 on the structures' mesh, and such structures weren't sought for themselves.", "rev-vdW-DF2": -4.18, "RPBE": -4.14, "BEEF-vdW": -4.1, "r²SCAN+rVV10": -4.53}, {"member": "Cl", "note": "At 0.0 Å the guest lies 2.3 Å off the site, beside or over the vacancy, rather than in it. The state at 2.2 Å isn't the lowest that was found. A structure with the guest over 2.4 Å from the site lies 4.69 eV lower, in rev-vdW-DF2 on the structures' mesh, and such structures weren't sought for themselves.", "rev-vdW-DF2": -5.76, "RPBE": -5.96, "BEEF-vdW": -5.84, "r²SCAN+rVV10": -6.22}, {"member": "Sc", "note": "The state at 0.0 Å may be a magnet, as its test with spin gave no usable energy.", "rev-vdW-DF2": -1.25, "RPBE": -1.12, "BEEF-vdW": -1.08, "r²SCAN+rVV10": -1.31}, {"member": "Ti", "rev-vdW-DF2": -0.01, "r²SCAN+rVV10": 0.03}, {"member": "Mn", "note": "The state at 2.2 Å has a moment in r²SCAN+rVV10 that differs from rev-vdW-DF2's by over 0.8 μB, so that method's structure may differ too.", "rev-vdW-DF2": -0.37, "RPBE": -0.35, "BEEF-vdW": -0.39, "r²SCAN+rVV10": -0.66}, {"member": "Co", "rev-vdW-DF2": -0.36, "r²SCAN+rVV10": -0.39}, {"member": "Cu", "rev-vdW-DF2": -1.09, "RPBE": -0.98, "BEEF-vdW": -1.03, "r²SCAN+rVV10": -0.99}, {"member": "Zn", "rev-vdW-DF2": -1.47, "RPBE": -1.3, "BEEF-vdW": -1.37, "r²SCAN+rVV10": -1.33}, {"member": "Ga", "rev-vdW-DF2": -1.8, "RPBE": -1.6, "BEEF-vdW": -1.66, "r²SCAN+rVV10": -1.68}, {"member": "Ge", "rev-vdW-DF2": -2.53, "RPBE": -2.3, "BEEF-vdW": -2.35, "r²SCAN+rVV10": -2.48}, {"member": "As", "note": "The state at 0.7 Å isn't the lowest that was found. A structure with the guest over 2.4 Å from the site lies 0.82 eV lower, in rev-vdW-DF2 on the structures' mesh, and such structures weren't sought for themselves.", "rev-vdW-DF2": -3.4, "RPBE": -3.23, "BEEF-vdW": -3.22, "r²SCAN+rVV10": -3.58}, {"member": "Br", "note": "At 0.0 Å the guest lies 2.3 Å off the site, beside or over the vacancy, rather than in it.", "rev-vdW-DF2": -6.1, "RPBE": -6.3, "BEEF-vdW": -6.18, "r²SCAN+rVV10": -6.73}, {"member": "Nb", "rev-vdW-DF2": 0.09, "RPBE": 0.19, "BEEF-vdW": 0.23, "r²SCAN+rVV10": 0.05}, {"member": "Mo", "RPBE": 0.61}, {"member": "Ru", "RPBE": 0.3, "r²SCAN+rVV10": 0.32}, {"member": "Rh", "rev-vdW-DF2": -0.28, "RPBE": -0.28, "BEEF-vdW": -0.31}, {"member": "Pd", "rev-vdW-DF2": -1.07, "RPBE": -1.09, "BEEF-vdW": -1.12, "r²SCAN+rVV10": -1.08}, {"member": "Ag", "rev-vdW-DF2": -2.01, "RPBE": -2.03, "BEEF-vdW": -2.06, "r²SCAN+rVV10": -2.02}, {"member": "In", "rev-vdW-DF2": -2.83, "RPBE": -2.65, "BEEF-vdW": -2.65, "r²SCAN+rVV10": -2.75}, {"member": "Sn", "rev-vdW-DF2": -3.21, "RPBE": -2.97, "BEEF-vdW": -2.96, "r²SCAN+rVV10": -3.14}, {"member": "Sb", "note": "The state at 0.7 Å isn't the lowest that was found. A structure with the guest over 2.4 Å from the site lies 0.18 eV lower, in rev-vdW-DF2 on the structures' mesh, and such structures weren't sought for themselves.", "rev-vdW-DF2": -3.82, "RPBE": -3.57, "BEEF-vdW": -3.51, "r²SCAN+rVV10": -3.87}, {"member": "I", "note": "At 0.0 Å the guest lies 1.7 Å off the site, beside or over the vacancy, rather than in it. The state at 0.0 Å isn't the lowest that was found. A structure with the guest over 2.4 Å from the site lies 0.10 eV lower, in rev-vdW-DF2 on the structures' mesh, and such structures weren't sought for themselves. The state at 2.2 Å isn't the lowest that was found. A structure with one of the film's atoms moved by over 1.5 Å lies 2.72 eV lower, in rev-vdW-DF2 on the structures' mesh, and such structures weren't sought for themselves.", "rev-vdW-DF2": -6.31, "RPBE": -6.2, "BEEF-vdW": -6.14, "r²SCAN+rVV10": -6.87}, {"member": "Hf", "rev-vdW-DF2": -0.65, "BEEF-vdW": -0.44}, {"member": "Ta", "RPBE": 0.4, "BEEF-vdW": 0.47, "r²SCAN+rVV10": 0.28}, {"member": "W", "RPBE": 0.84, "BEEF-vdW": 0.88, "r²SCAN+rVV10": 0.77}, {"member": "Pt", "rev-vdW-DF2": -0.85, "RPBE": -0.87, "BEEF-vdW": -0.88, "r²SCAN+rVV10": -0.88}]}]}